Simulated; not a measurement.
{"formula": "NiIr2F9", "space_group": "P321", "property": "lattice thermal conductivity", "of": {"temperature_K": 300}, "method": {"name": "the phonons' Boltzmann equation with three-phonon, four-phonon and isotope scattering but none by electrons or spins, and wave-like tunnelling between branches, on forces from r²SCAN+U", "program": "The DFT code, phono3py 4.13 and FourPhonon 1.3, with our own scripts for the force constants", "known_error": "In our test on six metals, against the lattice's part in published calculations that have the electrons' scattering, three came within 15% and three were about 2 to 4 times too high, and four carbides and nitrides that we checked for their high values were 4 to 9 times too high."}, "notes": ["The crystal is taken as perfectly ordered, and any mixing of its elements on one kind of site, as in a solid solution, would usually lower the conductivity, and greatly if their masses differ widely.", "The conductivity is a mean over directions, for the perfect lattice as it is at 0 K, whether or not that survives to this temperature.", "The force constants were fitted to the forces in 118 randomly displaced supercells, without the long-range forces of Born charges, which need a gap.", "The forces are those of the ferrimagnetic state that was calculated, at 0 K. Heat that the spins carry is left out, and so is their scattering of phonons. That scattering would lower the lattice's part, above all where the spins are disordered.", "The strongest bonds set the cubic forces' share, which says little of a loosely held atom.", "The carriers' medians are weighted by the heat that each mode carries, and that of the free path needn't be the product of the other two. These medians follow whichever modes still carry the heat, so more scattering can raise them.", "Branches are counted from the lowest at each wavevector.", "The phonons' mesh has 847 wavevectors, and a listed mode's share of the heat is that of all its equivalent wavevectors together. The modes nearest Γ also stand for the longer waves that the mesh misses, so their shares, and those of the lowest frequencies, depend on the mesh.", "Tunnelling between branches is in the conductivity, and is left out of the shares of the heat and of the medians.", "An element's sites are numbered in the order in which the structure lists them.", "The heat capacity and the diffusivity too are the vibrations' alone.", "The supercells' electrons are smeared by 0.2 eV, which weakens any anomaly that comes from the Fermi surface.", "Wavevectors q are in the reciprocal axes of the conventional cell.", "The values leave out spin–orbit coupling.", "The remaining notes are on the crystal's structure and ground state.", "r²SCAN+U can choose the wrong magnetic order, or give one to a crystal that really has none."], "caution": "Some of these results are doubtful; see the notes after them.", "structure": {"cell": {"a": 4.969, "c": 7.185}, "sites": [["Ni", "1a", 0, 0, 0], ["Ir", "2d", "1/3", "2/3", 0.3376], ["F", "3f", 0.6522, 0, 0.5], ["F", "6g", 0.0382, 0.3358, 0.1769]], "relaxed_in": "r²SCAN+U (U = 2.4 eV on Ni)", "starting_structure": "a calculated one, made by putting other elements into a structure from the Materials Project or the Crystallography Open Database and relaxing it with the learned potential PET-OMat"}, "values": {"conductivity_W_per_m_K": 4.0, "conductivity_by_axis_W_per_m_K": {"a": 3.5, "b": 3.5, "c": 5.0}, "isotopically_pure_conductivity_W_per_m_K": 4.0, "conductivity_in_100_nm_grains_W_per_m_K": 3.1, "conductivity_by_axis_within_one_100_nm_grain_W_per_m_K": {"a": 2.7, "b": 2.7, "c": 3.7}, "frequency_below_which_heat_is_carried_in_100_nm_grains_cm-1": {"50%": 53, "90%": 126}, "percent_of_heat_by_the_lowest_three_branches_in_100_nm_grains": 80, "lattice_thermal_diffusivity_mm2_per_s": 1.5, "isochoric_heat_capacity_MJ_per_m3_K": 2.67, "heat_carriers": {"median_free_path_nm": 23, "median_speed_km_per_s": 2.6, "median_lifetime_ps": 8.9, "percent_of_heat_capacity_that_carries_half_the_heat": 1.2}, "frequency_below_which_heat_is_carried_cm-1": {"50%": 43, "90%": 107}, "percent_of_heat_by_frequency_cm-1": {"0 to 20": 16, "20 to 40": 28, "40 to 60": 24, "60 to 80": 16, "80 to 100": 5, "100 to 120": 3, "120 to 140": 2, "140 to 160": 2, "over 160": 4}, "percent_of_heat_by_branch": {"1": 36, "2": 30, "3": 19, "4": 2, "5": 3, "6": 1, "7 to 36": 9}, "modes_that_carry_the_most_heat": [{"branch": 1, "at": "q = (1/11, 0, 0)", "equivalent_wavevectors": 6, "frequency_cm-1": 15, "speed_km_per_s": 3.3, "lifetime_ps": 48, "percent_of_heat": 5.1}, {"branch": 3, "at": "q = (1/11, 0, 0)", "equivalent_wavevectors": 6, "frequency_cm-1": 24, "speed_km_per_s": 4.3, "lifetime_ps": 27, "percent_of_heat": 4.7}, {"branch": 2, "at": "q = (1/11, 0, 0)", "equivalent_wavevectors": 6, "frequency_cm-1": 15, "speed_km_per_s": 2.7, "lifetime_ps": 52, "percent_of_heat": 3.6}, {"branch": 1, "at": "q = (1/11, 1/11, 1/7)", "equivalent_wavevectors": 12, "frequency_cm-1": 26, "speed_km_per_s": 2.9, "lifetime_ps": 25, "percent_of_heat": 2.8}, {"branch": 2, "at": "q = (1/11, 1/11, 1/7)", "equivalent_wavevectors": 12, "frequency_cm-1": 28, "speed_km_per_s": 3.2, "lifetime_ps": 18, "percent_of_heat": 2.6}, {"branch": 2, "at": "q = (0, 1/11, 1/7)", "equivalent_wavevectors": 6, "frequency_cm-1": 18, "speed_km_per_s": 2.7, "lifetime_ps": 39, "percent_of_heat": 2.5}, {"branch": 1, "at": "q = (1/11, 0, 1/7)", "equivalent_wavevectors": 6, "frequency_cm-1": 15, "speed_km_per_s": 1.9, "lifetime_ps": 58, "percent_of_heat": 1.8}, {"branch": 3, "at": "q = (0, 0, 1/7)", "equivalent_wavevectors": 2, "frequency_cm-1": 29, "speed_km_per_s": 4.3, "lifetime_ps": 28, "percent_of_heat": 1.8}], "heat_capacity_weighted_anharmonic_linewidth_percent_of_frequency": 4.3, "cubic_forces_at_classical_thermal_displacements_percent_of_harmonic": 17, "four_phonon_percent_of_heat_carrying_phonons_scattering": 14, "tunnelling_percent_of_conductivity": 12}, "ground_state": {"method": "r²SCAN+U", "program": "dft", "energy_above_hull_meV_per_atom": 56, "magnetic_order": "ferrimagnetic"}, "notes_on_the_results": {"notes": ["In r²SCAN+U the crystal has no gap, or one of under 0.1 eV. Heat that electrons carry, which is most of a good metal's, is left out, and so is their scattering of phonons. In our test, InAs, InSb and black phosphorus, whose calculated gaps are under 0.1 eV, came within 13% of their measured conductivities. Cu, TiC and θ-TaN came within 15% of the lattice's part in published calculations that have that scattering, but W was 4 times as high. Al was about 2 to 3.5 times as high as published even without it. TiN, HfN, TaC and NbC, which were checked for their high values, were 4 to 9 times as high as published lattice parts.", "The conductivity would be 15% higher without four-phonon scattering, and unchanged in the relaxation-time approximation.", "Our own correction for the longest sound waves, which phono3py's mesh samples poorly, gives 10% of the conductivity.", "The grains' walls are taken to scatter every phonon. The conductivity in grains includes 0.46 W/(m K) of tunnelling, which was calculated again with the walls' scattering added to the modes' widths. The values by axis within one grain include tunnelling.", "Tunnelling isn't calculated again for the mean values without four-phonon scattering and with one isotope of each element, but is held at 0.47 W/(m K).", "By the fitted force constants, the lowest optical mode at Γ is 93 cm⁻¹, with 71% of its kinetic energy on F (67% on F2) and 25% on Ir; and the lowest mode of the waves that double the cell, at A, is 45 cm⁻¹, moving the atoms mostly perpendicular to c, with 51% of its kinetic energy on Ir and 44% on F (40% on F2). A mode can be low because its atoms are heavy, so these shares needn't show which atom is held most loosely.", "At 300 K its phonons are strongly damped. Heat then also shifts their frequencies, which is left out, and can change the value by a third or more.", "A separate calculation of its harmonic spectrum, by frozen waves, found no imaginary mode at its own wavevectors.", "The remaining notes are on the crystal's structure and ground state.", "The ground state's Fermi level lies about 0.2 eV below a gap of about 1.9 eV, with 1 hole between them for every 12 atoms.", "The crystal comes out as a metal with its U, which suits insulators: a U favours moments, and an order of charges or orbitals that would open a gap can be missed.", "Spin–orbit coupling takes the ground state's density of states at the Fermi level from 0.28 to 0.44 per eV per atom."]}, "run_times": {"this_property": ["Drawing of randomly displaced supercells: 2 s on 4 vCPUs (AMD EPYC).", "r²SCAN+U single point, 122 runs (spin-polarised): from 31 s (36 atoms, 45 k-points) to 2.4 min (60 atoms, 48 k-points) on 16 vCPUs (AMD EPYC), summing to 2.3 h.", "phono3py and FourPhonon, phonon Boltzmann transport with three-phonon scattering and randomly sampled four-phonon processes, after a fit of force constants to given forces (12 atoms, 847 three-phonon q-points): 5.2 min on 16 vCPUs (AMD EPYC).", "Together these used 39 vCPU-hours."]}}